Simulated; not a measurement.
{"formula": "Y7SbAs5", "space_group": "Cmcm", "property": "orbital make-up of the electronic states", "method": {"name": "r²SCAN+rVV10, with Löwdin's projections of the states", "program": "our DFT code", "known_error": "In our tests on 61 crystals, our DFT code and VASP agreed within 0.05 eV on a centre and 1 point on a share nine times in ten, but another choice of orbitals often changes a share by 10 to 60% of itself, and typically moves a centre by 0.1 eV, or by 0.3 for an early metal's d and 0.7 for a metal's p."}, "notes": ["Our DFT code projects the states on free atoms' orbitals, made orthogonal by Löwdin's method, and our own script averages over energy, so counts and shares are approximate.", "A shell's centre is the mean energy of the middle 80% of its filled states, over all its element's atoms, and its marks are the means around their 10% and 90% points. Its count includes its share of the bonds, so a formally empty shell has one too.", "Energies are from the Fermi level, and states are counted down to −17 eV. A shell may have gaps between its marks, so its centre is a mean and needn't be a level. Weight in a distant band can pull a mark far out, and the centre too.", "Densities of states are of both spins, and are converged to about 5%, except beside narrow peaks and in dips. Those at the Fermi level are averaged over about 0.1 eV, so beside a steep edge they take in its tail.", "The rest of the states lies in shells that aren't named, such as most elements' outer s, or in no orbital, as between the atoms. Most metals' empty p shells aren't projected on, so their neighbours' counts and shares take in part of that weight.", "The d shell of Y is wide enough to take in part of the neighbours' states, so its weight in the filled states and at the Fermi level can be too high.", "These states are calculated without spin–orbit coupling, which would split Sb 5p."], "structure": {"cell": {"a": 4.127, "b": 13.472, "c": 24.233}, "sites": [["Y", "4c", 0, 0.4701, 0.25], ["Y", "8f", 0, 0.0902, 0.6054], ["Y", "8f", 0, 0.176, 0.1754], ["Y", "8f", 0, 0.3634, 0.5349], ["Sb", "4c", 0, 0.7998, 0.25], ["As", "4a", 0, 0, 0], ["As", "8f", 0, 0.2724, 0.0735], ["As", "8f", 0, 0.4563, 0.6424]], "relaxed_in": "r²SCAN+rVV10", "starting_structure": "a calculated one from the Alexandria database"}, "values": {"filled_shells": {"Y 4d": {"electrons_per_atom": 2.0, "centre_eV": null, "lower_mark_eV": null, "upper_mark_eV": -0.4}, "Sb 5s": {"electrons_per_atom": 1.5, "centre_eV": -9.7, "lower_mark_eV": -9.9, "upper_mark_eV": -8.9}, "Sb 5p": {"electrons_per_atom": 4.0, "centre_eV": -2.87, "lower_mark_eV": -4.2, "upper_mark_eV": -1.8}, "As 4s": {"electrons_per_atom": 1.5, "centre_eV": -11.01, "lower_mark_eV": -11.4, "upper_mark_eV": -10.5}, "As 4p": {"electrons_per_atom": 3.9, "centre_eV": -2.95, "lower_mark_eV": -4.2, "upper_mark_eV": -2.0}}, "states_at_the_fermi_level_per_eV_per_atom": 0.28, "mean_states_per_eV_per_atom_in_ranges_from_the_fermi_level": {"−1.5 to 0 eV": 0.19, "−0.3 to 0 eV": 0.32, "0 to 0.3 eV": 0.32, "0 to 1.5 eV": 0.45}, "shares_at_the_fermi_level_percent": {"Y 4d": 82, "As 4p": 7, "Sb 5p": 2, "the rest": 10}, "states_at_the_fermi_level_per_eV_per_atom_of_its_element": {"Y 4d": 0.43, "Sb 5s": 0.003, "Sb 5p": 0.059, "As 4s": 0.003, "As 4p": 0.049}}, "ground_state": {"method": "r²SCAN+rVV10", "program": "our DFT code", "energy_above_hull_meV_per_atom": 7, "magnetic_order": "none"}, "notes_on_the_results": {"notes": ["Part of Y 4d lies far down, among the s bands, which pull its lower mark down to −8.4 eV, and can pull its centre too, which comes out at −2.84 eV, so neither is given as a value.", "Within 1.5 eV of the Fermi level the density of states, per eV and atom and averaged over about 0.1 eV, is highest (0.67) at +0.80 eV. Within 1.5 eV of the Fermi level it is lowest (0.004) at −0.95 eV."]}, "run_times": {"this_property": ["Our DFT code, r²SCAN+rVV10 single point with density of states (26 atoms, 243 k-points, 867-point k-mesh for the density of states): 5.8 min on 16 vCPUs (Intel Xeon)."]}}